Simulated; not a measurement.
{"formula": "SrCu2GeS4", "space_group": "P3_221", "property": "surface energy and band edges", "of": {"face": "(0 0 0 1)", "terminations": ["half a plane of Sr, with S at 0.79 Å beneath it as cut", "half a plane of Sr, with S at 0.79 Å beneath it as cut"]}, "method": {"name": "r²SCAN on a slab, with HSE06 for the band edges that are marked so", "program": "our DFT code", "known_error": "In our tests on ten faces, ionisation energies were on average 0.4 eV off in HSE06 and 0.8 in r²SCAN, and up to 1.1 and 1.7 too low (MgO), and seven faces' affinities 0.3 and 0.4 eV off on average, and up to 0.9 and 1.2; the surface energy is untested."}, "notes": ["The cut leaves half of one plane on each side, and a face that ends in a whole plane can have very different values.", "The cut breaks 12.3 Sr–S (3.11 to 3.20 Å) and 6.1 Cu–S (2.34 Å) bonds per nm², for the two new faces together.", "The slab's two sides end in the same planes, but their atoms may lie differently, so its energy and stress are their means, and any pair of numbers has one for each.", "The slab is bare and stoichiometric. A learned potential (PET-OMat) chose its cut and starting positions, from which r²SCAN relaxed it, with its middle held. A reconstruction may have been missed.", "The remaining notes are on the crystal's structure and ground state.", "r²SCAN puts Cu's and Ag's filled d levels too high, so such a compound's gap is typically 0.6 to 1.1 eV too narrow, and can close."], "values": {"mean_surface_energy_J_per_m2": 0.57, "ionisation_energy_eV": [3.74, 3.66], "electron_affinity_eV": [2.22, 2.14], "ionisation_energy_hse06_eV": [4.31, 4.22], "electron_affinity_hse06_eV": [1.92, 1.83], "mean_tensile_surface_stress_averaged_over_directions_N_per_m": 0.4, "outer_atoms_move_out_from_slab_middle_A": [{"Sr": -0.56}, {"Sr": -0.55}]}, "structure": {"cell": {"a": 6.138, "c": 15.208}, "sites": [["Sr", "3a", 0.4454, 0, "2/3"], ["Cu", "6c", 0.0752, 0.4237, 0.5782], ["Ge", "3b", 0.2854, 0, "1/6"], ["S", "6c", 0.0371, 0.5277, 0.948], ["S", "6c", 0.1022, 0.7674, 0.5022]], "relaxed_in": "r²SCAN", "starting_structure": "a measured one from the Crystallography Open Database", "slab": {"atoms": 96, "thickness_A": 30.4, "surface_cell": {"a": 6.14, "b": 10.63, "gamma": 90.0}}}, "ground_state": {"method": "r²SCAN", "program": "our DFT code", "energy_above_hull_meV_per_atom": 0, "magnetic_order": "none"}, "notes_on_the_results": {"notes": ["The remaining notes are on the crystal's structure and ground state.", "The crystal's relaxation began in space group P3_2 with 24 atoms in the primitive cell, and ended within 0.03 Å of the higher symmetry of space group P3_221.", "An estimate puts this formula's other structure higher. It rests on a stored DFT result in ABINIT's r²SCAN, shifted by a fit to the scale of our DFT code's r²SCAN. Only the shift depends on a structure that a learned potential relaxed."]}, "run_times": {"this_property": ["The learned potential PET-OMat, first guess at the structure, which DFT may not use (24 atoms): 10 s on 4 vCPUs (Intel Xeon).", "The learned potential PET-OMat, screening and relaxations of candidate slabs, 5 runs: from 60 s (at most 128 atoms, 1 face) to 5.0 min (at most 128 atoms, 13 faces) on 16 vCPUs (AMD EPYC), summing to 14 min.", "Our DFT code, r²SCAN relaxation in a fixed cell, 10 runs (cell with vacuum): from 27 s (48 atoms, 6 k-points, 5 steps) to 6.3 min (144 atoms, 4 k-points, 8 steps) on 16 vCPUs (AMD EPYC), summing to 18 min.", "Our DFT code, r²SCAN single point, 23 runs: from 17 s (48 atoms, 4 k-points, cell with vacuum) to 6.8 min (144 atoms, 18 k-points, cell with vacuum) on 16 vCPUs (AMD EPYC), summing to 38 min.", "Our DFT code, r²SCAN single point, 4 runs: from 41 s (48 atoms, 2 k-points, cell with vacuum) to 77 s (24 atoms, 48 k-points) on 4 vCPUs (AMD EPYC), summing to 3.8 min.", "Our DFT code, r²SCAN single point with band energies, 5 runs (cell with vacuum): from 2.4 min (72 atoms, 8 k-points, bands at 17 k-points) to 7.6 min (144 atoms, 5 k-points, bands at 11 k-points) on 16 vCPUs (AMD EPYC), summing to 22 min.", "Our DFT code, r²SCAN single point with band energies (24 atoms, 32 k-points, bands at 1 k-point): 26 s on 4 vCPUs (AMD EPYC).", "Our DFT code, HSE06 single point with band energies (24 atoms, 32 k-points, bands at 4 k-points): 3.4 min on 16 vCPUs (Intel Xeon).", "Our DFT code, HSE06 single point, 5 runs (cell with vacuum): from 61 s (48 atoms, 2 k-points) to 9.3 min (96 atoms, 3 k-points) on 16 vCPUs (AMD EPYC), summing to 15 min.", "Together these used 30 vCPU-hours.", "These runs were for 5 cuts of its faces together."]}}